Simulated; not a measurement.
{"formula": "SrV2SbO8", "space_group": "C2/m", "property": "electric field gradients and quadrupole couplings", "method": {"name": "r²SCAN+U (U = 1 eV on V)", "program": "dft", "known_error": "In our tests on 74 crystals, none a known magnet or with a U, 83 quadrupole couplings lay typically 10% from the measured ones, but small ones can be far off, and in four salts with nearly degenerate d orbitals Fe's Mössbauer splittings were mostly 1.6 to 3 times too large."}, "notes": ["The gradients are for atoms at rest. Vzz is the tensor's principal value of largest size. A coupling is the size of eQVzz/h, for the isotope's tabulated quadrupole moment Q (Stone, IAEA, INDC(NDS)-0833, 2021). A site's number counts its element's sites in the structure's order.", "Spin–orbit coupling is left out, which can move the gradients at and beside Sb. In our tests it moved some heavy elements' by next to nothing, and Bi's in Bi₂Se₃ by over half."], "caution": "Some of these results are doubtful; see the notes after them.", "structure": {"cell": {"a": 8.501, "b": 5.759, "c": 7.354, "beta": 92.59}, "sites": [["Sr", "2a", 0, 0, 0], ["V", "4i", 0.3732, 0, 0.723], ["Sb", "2c", 0, 0, 0.5], ["O", "4i", 0.2358, 0, 0.5433], ["O", "4i", 0.2912, 0, 0.922], ["O", "8j", 0.0164, 0.2412, 0.2953]], "relaxed_in": "r²SCAN+U (U = 1 eV on V)", "starting_structure": "a calculated one from the Alexandria database"}, "values": {"sites": {"Sr": {"Vzz_1e21_V_per_m2": -8.55, "asymmetry": 0.69, "isotope": "87Sr", "quadrupole_coupling_size_MHz": 63.1, "highest_NQR_line_MHz": 10.1}, "V": {"Vzz_1e21_V_per_m2": 2.75, "asymmetry": 0.26, "isotope": "51V", "quadrupole_coupling_size_MHz": 3.46, "highest_NQR_line_MHz": 0.737}, "Sb": {"Vzz_1e21_V_per_m2": -4.29, "asymmetry": 0.13, "Vzz_axis": "towards a neighbouring O", "isotope": "121Sb", "quadrupole_coupling_size_MHz": 56.4, "highest_NQR_line_MHz": 16.8}, "O1": {"Vzz_1e21_V_per_m2": 7.34, "asymmetry": 0.26, "isotope": "17O", "quadrupole_coupling_size_MHz": 4.54, "highest_NQR_line_MHz": 1.35}, "O2": {"Vzz_1e21_V_per_m2": 0.74, "asymmetry": 0.53, "isotope": "17O", "quadrupole_coupling_size_MHz": 0.457, "highest_NQR_line_MHz": 0.131}, "O3": {"Vzz_1e21_V_per_m2": 7.97, "asymmetry": 0.23, "isotope": "17O", "quadrupole_coupling_size_MHz": 4.94, "highest_NQR_line_MHz": 1.47}}}, "ground_state": {"method": "r²SCAN+U", "program": "dft", "energy_above_hull_meV_per_atom": 86, "magnetic_order": "none"}, "notes_on_the_results": {"notes": ["By Löwdin's projections, Sb's p orbital along the axis of Vzz holds 0.56 electrons, and the two across it 0.56 each on average. These counts move charge from anions to cations, so they compare only between sites with like neighbours, and to about 0.03 electron. In our tests an imbalance of under 0.2 electron followed the gradient poorly.", "At Sr, V, O1, O2 and O3, a coarser mesh of k-points may change the gradient by up to a quarter, or by 0.04 × 10²¹ V/m² where it is small.", "The remaining notes are on the crystal's structure and ground state.", "The ground state's Fermi level lies about 0.3 eV above a gap of about 3.0 eV, with 1 electron between them for every 12 atoms.", "The crystal comes out as a metal with its U, which suits insulators: a U favours moments, and an order of charges or orbitals that would open a gap can be missed."]}, "run_times": {"this_property": ["r²SCAN+U single point with electric field gradients, 2 runs (12 atoms): 14 s (480 k-points) and 20 s (1,183 k-points) on 16 vCPUs (AMD EPYC).", "r²SCAN+U single point (12 atoms, 480 k-points): 17 s on 16 vCPUs (AMD EPYC).", "Together these used 14 vCPU-minutes."]}}